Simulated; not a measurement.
{"material": "amorphous Hf₀.₇Ga₀.₃O₁.₈₅ on InGaP₂", "family": "amorphous insulators on silicon, germanium and other cubic channels", "design": {"channel": "InGaP2", "host": "Hf", "guest": "Ga", "share": 0.3, "nitrogen": 0}, "what": "one cell of amorphous Hf₀.₇Ga₀.₃O₁.₈₅", "formula": "Ga12Hf28O74", "method": "Quenched from the melt with the learned potential PET-MAD, which also gave the vibrations, and relaxed with its cell in r²SCAN (our DFT code). The gap with vibrations is from one snapshot, so its difference from the gap at rest is noisy. A gap is at Γ. It passes over one filled level for every 20 anions, and up to as many empty ones that are spread over fewer than ten atoms. The optical permittivity is from r²SCAN in VASP.", "check_against_measurements": {"summary": "This method failed its check, against internal photoemission from one group on 12 channels and photoemission from seven groups on silicon. Between channels, a change in the insulator's conduction edge over the channel's valence edge was 0.68 eV off (root mean square), where 0.5 was allowed and predicting no change gives 0.70. A change of insulator was 0.69 eV off for electrons, against 0.64, and 0.87 for holes, against 0.92. Without silica, both were about twice as far off as predicting no change. Against internal photoemission, the conduction edges of insulators other than silica lay 0.5 eV too low on silicon, on average, and 0.5 eV too high on germanium. Barriers for holes were 0.7 eV too high on average, and Al₂O₃'s and HfO₂'s on silicon 0.9 to 2.3 eV too high. Nine of the alloy channels weren't compared, SiGe among them. The channel's gap, which the barrier for electrons subtracts, is unchecked, as are the density, the permittivity and the bonds.", "properties": {}}, "caveats": ["By our own rule, a cell is partly crystallised if its cations' strongest Bragg peak is over half a perfect crystal's. Glassy ones have 0.15 to 0.4 of it, and some lie between.", "The hybrid's gaps of these glasses can miss those of real films by about 2 eV either way. Silica's is 9.9 eV against a measured 8.9 (Afanas'ev and Stesmans, 2000)."], "quench_ps": 14.7, "partly_crystallised": false, "density_g_cm3": 7.878, "optical_permittivity_zz": 3.953, "gap_ev": {"r2scan": 4.337, "hse06": 5.438, "dielectric_dependent_pbe0": 6.215, "dielectric_dependent_pbe0_with_vibrations": 5.965}, "cations": {"Ga": {"anions_around": 4.5, "median_bond_angstrom": 1.881}, "Hf": {"anions_around": 6.321, "median_bond_angstrom": 2.109}}, "largest_force_left_ev_angstrom": 0.024, "structure_from_learned_potential": {"lattice_angstrom": [[11.393, 0.0, 0.0], [0.0, 11.393, 0.0], [0.0, 0.0, 11.393]], "sites_fractional": [["O", 0.2177, 0.6281, 0.7235], ["O", 0.1798, 0.5599, 0.4175], ["O", 0.9836, 0.557, 0.2394], ["O", 0.6157, 0.1465, 0.4146], ["Hf", 0.4456, 0.1019, 0.4601], ["Hf", 0.112, 0.1428, 0.4728], ["Ga", 0.9982, 0.1588, 0.2143], ["Hf", 0.8634, 0.3565, 0.5605], ["O", 0.2349, 0.8002, 0.5062], ["O", 0.1308, 0.1196, 0.6496], ["O", 0.4187, 0.1007, 0.8977], ["Hf", 0.8652, 0.425, 0.2845], ["O", 0.2114, 0.2405, 0.3488], ["O", 0.0555, 0.8095, 0.2262], ["O", 0.0483, 0.8828, 0.9796], ["Hf", 0.6238, 0.8875, 0.0356], ["Ga", 0.9424, 0.7096, 0.2891], ["O", 0.4033, 0.0806, 0.2751], ["O", 0.5929, 0.679, 0.3458], ["Ga", 0.7036, 0.8137, 0.3369], ["O", 0.8348, 0.332, 0.1358], ["Hf", 0.7792, 0.6441, 0.9409], ["O", 0.5069, 0.9973, 0.6082], ["Hf", 0.5057, 0.1617, 0.0542], ["O", 0.1932, 0.9983, 0.8316], ["O", 0.3238, 0.8552, 0.707], ["Hf", 0.2537, 0.1455, 0.206], ["O", 0.7636, 0.7357, 0.4878], ["O", 0.4723, 0.9162, 0.4043], ["O", 0.0013, 0.3067, 0.2837], ["O", 0.618, 0.2327, 0.1823], ["O", 0.1257, 0.2142, 0.0961], ["O", 0.6499, 0.0976, 0.7829], ["Hf", 0.1308, 0.2857, 0.714], ["O", 0.1465, 0.4317, 0.8071], ["O", 0.369, 0.2555, 0.124], ["O", 0.4613, 0.2185, 0.6028], ["O", 0.2893, 0.4258, 0.9779], ["O", 0.2211, 0.0142, 0.0672], ["Hf", 0.6768, 0.4491, 0.7481], ["Hf", 0.2605, 0.6213, 0.5507], ["Hf", 0.7867, 0.1078, 0.4349], ["O", 0.4882, 0.4912, 0.1724], ["Hf", 0.1366, 0.876, 0.3747], ["O", 0.4279, 0.6623, 0.5238], ["O", 0.3129, 0.2837, 0.7715], ["O", 0.8191, 0.2403, 0.9322], ["O", 0.7703, 0.5448, 0.0828], ["Hf", 0.6197, 0.6299, 0.5146], ["O", 0.4038, 0.6253, 0.8465], ["Hf", 0.171, 0.9486, 0.66], ["Hf", 0.0729, 0.0672, 0.9615], ["Hf", 0.929, 0.8479, 0.8477], ["O", 0.4551, 0.966, 0.0722], ["O", 0.0939, 0.2197, 0.8769], ["O", 0.6621, 0.0589, 0.0299], ["O", 0.7486, 0.5112, 0.602], ["Hf", 0.4237, 0.8425, 0.5534], ["Ga", 0.3265, 0.9773, 0.9362], ["O", 0.5549, 0.2741, 0.9357], ["Hf", 0.4833, 0.2181, 0.7818], ["Hf", 0.8848, 0.859, 0.5522], ["O", 0.7272, 0.2933, 0.6769], ["Ga", 0.8673, 0.3926, 0.9892], ["O", 0.2101, 0.4432, 0.2079], ["O", 0.7974, 0.9339, 0.4012], ["O", 0.5779, 0.7802, 0.6205], ["Hf", 0.1743, 0.8221, 0.0927], ["O", 0.9953, 0.7655, 0.4329], ["O", 0.1294, 0.3187, 0.5353], ["O", 0.3019, 0.8173, 0.9534], ["Hf", 0.6449, 0.936, 0.7054], ["Ga", 0.2868, 0.7377, 0.8162], ["O", 0.6946, 0.4691, 0.289], ["O", 0.5605, 0.8648, 0.8583], ["Ga", 0.3527, 0.4213, 0.1276], ["O", 0.1727, 0.6555, 0.0628], ["O", 0.7989, 0.8372, 0.714], ["O", 0.4339, 0.2856, 0.396], ["O", 0.8054, 0.4708, 0.8659], ["Hf", 0.6273, 0.5962, 0.187], ["Ga", 0.4389, 0.3692, 0.5441], ["Hf", 0.7782, 0.1676, 0.101], ["Ga", 0.5351, 0.7047, 0.8734], ["Ga", 0.1463, 0.3417, 0.9696], ["Hf", 0.126, 0.4023, 0.3744], ["O", 0.9361, 0.1895, 0.4911], ["O", 0.5601, 0.4552, 0.4813], ["O", 0.7932, 0.7226, 0.2354], ["O", 0.9344, 0.679, 0.8847], ["Ga", 0.4371, 0.9211, 0.2416], ["O", 0.5042, 0.4085, 0.7497], ["O", 0.2716, 0.0312, 0.4971], ["Hf", 0.8201, 0.1622, 0.7732], ["O", 0.279, 0.8588, 0.2452], ["O", 0.0449, 0.969, 0.5026], ["O", 0.0276, 0.8493, 0.6927], ["O", 0.7674, 0.3089, 0.4137], ["O", 0.9383, 0.0874, 0.0786], ["Ga", 0.1001, 0.5342, 0.1252], ["O", 0.9528, 0.4536, 0.4442], ["O", 0.655, 0.6215, 0.8099], ["O", 0.9292, 0.0364, 0.8401], ["O", 0.79, 0.03, 0.6073], ["Hf", 0.3197, 0.4664, 0.7946], ["O", 0.595, 0.6994, 0.0313], ["O", 0.023, 0.4351, 0.0206], ["Hf", 0.598, 0.3202, 0.3409], ["O", 0.6033, 0.875, 0.2145], ["O", 0.3215, 0.459, 0.6069], ["O", 0.1045, 0.0544, 0.2963], ["O", 0.8388, 0.1271, 0.2655], ["O", 0.7793, 0.8312, 0.9627], ["O", 0.9458, 0.2869, 0.7034]]}, "structure_after_r2scan": {"lattice_angstrom": [[11.274, 0.027, 0.022], [0.027, 11.512, -0.071], [0.022, -0.071, 11.399]], "sites_fractional": [["O", 0.2137, 0.6302, 0.7239], ["O", 0.1827, 0.5561, 0.421], ["O", 0.984, 0.5555, 0.2444], ["O", 0.6161, 0.1465, 0.4134], ["Hf", 0.4455, 0.1027, 0.4605], ["Hf", 0.11, 0.1422, 0.474], ["Ga", 0.9979, 0.1595, 0.2149], ["Hf", 0.8647, 0.3533, 0.5626], ["O", 0.2369, 0.7996, 0.503], ["O", 0.1315, 0.1189, 0.6499], ["O", 0.4171, 0.1013, 0.8953], ["Hf", 0.8664, 0.4238, 0.2912], ["O", 0.2137, 0.2387, 0.3527], ["O", 0.0531, 0.8122, 0.2257], ["O", 0.048, 0.884, 0.9791], ["Hf", 0.6257, 0.8878, 0.0337], ["Ga", 0.9434, 0.709, 0.2898], ["O", 0.4045, 0.0804, 0.274], ["O", 0.5922, 0.678, 0.3449], ["Ga", 0.7028, 0.8113, 0.3348], ["O", 0.8382, 0.3315, 0.1416], ["Hf", 0.7804, 0.6445, 0.9352], ["O", 0.5038, 0.9985, 0.6078], ["Hf", 0.5057, 0.1595, 0.0532], ["O", 0.1935, 0.9967, 0.8311], ["O", 0.3243, 0.854, 0.7048], ["Hf", 0.2539, 0.1473, 0.207], ["O", 0.7661, 0.734, 0.485], ["O", 0.4752, 0.918, 0.4019], ["O", 0.0023, 0.3042, 0.2901], ["O", 0.6173, 0.2331, 0.1819], ["O", 0.125, 0.2155, 0.0978], ["O", 0.6509, 0.0984, 0.7821], ["Hf", 0.133, 0.2842, 0.7159], ["O", 0.1441, 0.4318, 0.8064], ["O", 0.3699, 0.2557, 0.1257], ["O", 0.4623, 0.2206, 0.6024], ["O", 0.287, 0.4242, 0.9786], ["O", 0.2209, 0.0154, 0.0675], ["Hf", 0.676, 0.4511, 0.7461], ["Hf", 0.261, 0.6228, 0.5526], ["Hf", 0.7857, 0.1019, 0.4332], ["O", 0.4866, 0.496, 0.1666], ["Hf", 0.1369, 0.8766, 0.3738], ["O", 0.43, 0.663, 0.5269], ["O", 0.3131, 0.2849, 0.772], ["O", 0.8184, 0.2453, 0.9361], ["O", 0.7719, 0.5419, 0.0758], ["Hf", 0.6207, 0.6305, 0.5133], ["O", 0.4025, 0.6264, 0.8453], ["Hf", 0.1711, 0.9496, 0.6589], ["Hf", 0.0731, 0.0681, 0.9614], ["Hf", 0.9296, 0.8485, 0.8465], ["O", 0.4551, 0.9677, 0.0693], ["O", 0.094, 0.219, 0.8781], ["O", 0.6649, 0.0576, 0.0309], ["O", 0.749, 0.5096, 0.5997], ["Hf", 0.4242, 0.8439, 0.5494], ["Ga", 0.3281, 0.9768, 0.9366], ["O", 0.5549, 0.2719, 0.9379], ["Hf", 0.4845, 0.2187, 0.7827], ["Hf", 0.8848, 0.8577, 0.5522], ["O", 0.7262, 0.294, 0.6797], ["Ga", 0.8596, 0.4018, 0.9974], ["O", 0.2099, 0.4411, 0.21], ["O", 0.7997, 0.9306, 0.3946], ["O", 0.5806, 0.785, 0.6157], ["Hf", 0.173, 0.8222, 0.0917], ["O", 0.9987, 0.7652, 0.4326], ["O", 0.1268, 0.3161, 0.5383], ["O", 0.3016, 0.818, 0.952], ["Hf", 0.6443, 0.9376, 0.7041], ["Ga", 0.2854, 0.7396, 0.8139], ["O", 0.6936, 0.468, 0.2861], ["O", 0.5599, 0.8645, 0.8585], ["Ga", 0.353, 0.4197, 0.1269], ["O", 0.1706, 0.6563, 0.0676], ["O", 0.7985, 0.8378, 0.7146], ["O", 0.4342, 0.2854, 0.3962], ["O", 0.8045, 0.4698, 0.8639], ["Hf", 0.6285, 0.5953, 0.1851], ["Ga", 0.4384, 0.3695, 0.5441], ["Hf", 0.778, 0.1704, 0.102], ["Ga", 0.5345, 0.7059, 0.8736], ["Ga", 0.1423, 0.3418, 0.9708], ["Hf", 0.1289, 0.4001, 0.3784], ["O", 0.9322, 0.186, 0.4941], ["O", 0.5584, 0.4566, 0.4805], ["O", 0.7928, 0.7172, 0.2337], ["O", 0.9359, 0.6802, 0.8777], ["Ga", 0.4378, 0.9221, 0.2398], ["O", 0.5034, 0.4084, 0.7555], ["O", 0.2712, 0.0294, 0.4959], ["Hf", 0.8213, 0.1669, 0.7798], ["O", 0.2795, 0.8602, 0.2431], ["O", 0.0437, 0.9691, 0.5017], ["O", 0.0281, 0.8504, 0.6903], ["O", 0.7677, 0.3102, 0.4155], ["O", 0.9382, 0.0871, 0.0788], ["Ga", 0.1009, 0.5338, 0.1284], ["O", 0.9545, 0.4523, 0.4492], ["O", 0.655, 0.6241, 0.8045], ["O", 0.9279, 0.0372, 0.8399], ["O", 0.7856, 0.0213, 0.6009], ["Hf", 0.3182, 0.4681, 0.7966], ["O", 0.5979, 0.6993, 0.0294], ["O", 0.0208, 0.4372, 0.0234], ["Hf", 0.5993, 0.3198, 0.3415], ["O", 0.603, 0.8717, 0.2113], ["O", 0.3213, 0.4609, 0.6091], ["O", 0.1042, 0.0561, 0.297], ["O", 0.8378, 0.1281, 0.2658], ["O", 0.7811, 0.8305, 0.9611], ["O", 0.9457, 0.2832, 0.7056]]}, "run_times": ["r²SCAN and HSE06 on the channel's crystal in our DFT code (8 atoms): 85 s on 16 vCPUs (Intel Xeon).", "melt, quench and vibrations of the glass with PET-MAD, 6 runs (114 atoms): 1,248 to 3,515 s each on 4 vCPUs (AMD EPYC, Intel Xeon).", "r²SCAN relaxation of the glass in our DFT code, 6 runs (114 atoms): 141 to 385 s each on 16 vCPUs (AMD EPYC).", "levels of the glass in our DFT code, once with HSE06 and twice with dielectric-dependent PBE0, 6 runs (114 atoms): 635 to 1,113 s each on 16 vCPUs (AMD EPYC, Intel Xeon).", "melt and quench of the insulator on the channel with PET-MAD, 10 runs (234 atoms): 685 to 1,443 s each on 16 vCPUs (AMD EPYC, Intel Xeon).", "r²SCAN relaxation of the stack in our DFT code, 10 runs (234 atoms): 207 to 886 s each on 16 vCPUs (AMD EPYC, Intel Xeon)."]}